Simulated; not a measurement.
{"formula": "Te3Se", "space_group": "Pmmn", "property": "relaxed structure and formation energy", "method": {"name": "r²SCAN+rVV10", "program": "dft", "known_error": "On layered crystals in our tests, it missed measured formation enthalpies by 0.08 eV per atom and volumes by 1.9% on average. Its competing phases and elements may have used any of our builds. Put on one zero, their energies agreed within 0.13 meV per atom in nine of ten, but about one magnetic run in fifty ended in another state."}, "notes": ["A learned potential took the relaxation's first steps, and DFT finished it. No distortion of lower symmetry was looked for, except any that an order of spins or orbitals brings, so the crystal may be unstable against one.", "The values with spin–orbit coupling rest on a further run, with no atom moved. All the others leave it out.", "The hull is built from a list of measured and predicted phases of these elements, in the same method. Most of those were relaxed by a learned potential and then loosely by DFT, which in a few left the potential's cell as it was.", "The states at the Fermi level are averaged over about 0.1 eV.", "A label such as Te1 counts that element's sites, in the structure's order.", "The formation energy is relative to trigonal Te and trigonal Se."], "structure": {"origin_choice": 2, "cell": {"a": 8.168, "b": 11.864, "c": 7.519}, "sites": [["Te", "2a", 0.25, 0.25, 0.0147], ["Te", "4e", 0.25, 0.5937, 0.3503], ["Te", "4f", 0.0039, 0.25, 0.4861], ["Te", "8g", 0.0025, 0.5798, 0.8315], ["Se", "2b", 0.25, 0.75, 0.0846], ["Se", "4e", 0.25, 0.0459, 0.6775]], "relaxed_in": "r²SCAN+rVV10", "before_relaxation": {"source": "a calculated one from the Alexandria database", "space_group": "Pmmn", "origin_choice": 2, "cell": {"a": 8.349, "b": 11.759, "c": 7.644}, "sites": [["Te", "2a", 0.25, 0.25, 0.024], ["Te", "4e", 0.25, 0.5915, 0.351], ["Te", "4f", 0.0029, 0.25, 0.4892], ["Te", "8g", 0.0041, 0.579, 0.8304], ["Se", "2b", 0.25, 0.75, 0.085], ["Se", "4e", 0.25, 0.0489, 0.678]]}}, "values": {"formation_energy_eV_per_atom": 0.103, "energy_above_hull_meV_per_atom": 117, "cohesive_energy_eV_per_atom": 2.45, "band_gap_eV": 0.0, "states_at_fermi_level_per_eV_per_atom": 0.24, "unenhanced_sommerfeld_coefficient_mJ_per_K2_per_mol_of_atoms": 0.57, "density_g_per_cm3": 6.31, "volume_Å3_per_atom": 30.36, "magnetic_order": "none", "formation_energy_with_spin_orbit_eV_per_atom": 0.102, "band_gap_with_spin_orbit_eV": 0.0, "states_at_fermi_level_with_spin_orbit_per_eV_per_atom": 0.31, "dimensions_of_bonding": 2, "is_polar": false, "nearest_neighbours_Å": {"Te–Se": 2.73, "Te–Te": 3.04}, "neighbours": {"Te1": "4 Te at 3.11 Å", "Te2": "2 Se at 2.73 and 2.97 Å and 4 Te (2 at 3.04 and 2 at 3.22 Å)", "Te3": "4 Te (2 at 3.04 and 2 at 3.13 Å)", "Te4": "1 Se at 2.77 Å and 4 Te at 3.11 to 3.22 Å", "Se1": "2 Te at 2.73 Å (86° apart)", "Se2": "3 Te (2 at 2.77 and 1 at 2.97 Å)"}, "lowest_mixture_of_other_formulas": [{"formula": "Te2Se", "space_group": "C2", "share_of_atoms": 0.75, "formation_energy_eV_per_atom": -0.019, "structure_is_from": "our own calculations"}, {"formula": "Te", "share_of_atoms": 0.25}], "energy_above_that_mixture_meV_per_atom": 117}, "notes_on_the_results": {"notes": ["The strongest bonds, judged by their lengths, form layers, and the shortest contact between those is Te–Te at 3.22 Å.", "Another structure of this formula, one from the Materials Project in space group P6_3/mmc, whose strongest bonds, judged by their lengths, form a three-dimensional network, lies 130 meV per atom above the crystal.", "No moments survive from a start with parallel spins."]}, "run_times": {"relaxation_and_ground_state": ["The learned potential PET-MAD, first guess at the structure, which DFT may not use (24 atoms): 9 s on 4 vCPUs (AMD EPYC).", "r²SCAN+rVV10 single point, 3 runs (24 atoms): from 9 s (18 k-points, spin-polarised) to 21 s (48 k-points, spin-polarised, light settings) on 16 vCPUs, summing to 46 s.", "r²SCAN+rVV10 relaxation, 2 runs (24 atoms): 79 s (120 k-points, 9 steps) and 1.8 min (72 k-points, 12 steps) on 16 vCPUs (Intel Xeon).", "r²SCAN+rVV10 single point with band energies (24 atoms, 72 k-points, bands at 66 k-points): 41 s on 16 vCPUs (Intel Xeon).", "r²SCAN+rVV10 single point with density of states (24 atoms, 24 k-points, 192-point k-mesh for the density of states): 28 s on 16 vCPUs (Intel Xeon).", "r²SCAN+rVV10+SOC single point with density of states (24 atoms, 24 k-points, 192-point k-mesh for the density of states): 1.7 min on 16 vCPUs (Intel Xeon).", "Together these used 1.8 vCPU-hours."]}}